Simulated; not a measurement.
{"reaction": "HfH → Hf + H", "what": "Loss of H from hafnium monohydride as a radical, in the gas", "about": "Each species is calculated as one uncharged molecule in vacuum, in its lowest form found, whatever its form in a real solid, liquid or vapour. Molecules are chosen to fill series, and some have never been made.", "series": ["Loss of H from MH as a radical, in the gas", "Loss of X from HfX as a radical, in the gas", "Loss of H from HfHₙ as a radical, in the gas"], "method": {"program": "The DFT code, in Gaussian basis sets, with all electrons and scalar relativity (X2C).", "structures": "Shapes, conformers and spins were searched with the learned potential OrbMol-v2. The lowest few of each spin were then relaxed in PBE0-D3(BJ), which also gave the harmonic vibrations. That used x2c-TZVPPall on C and H, and the energies' basis on other atoms.", "energies": "Single points on those structures, each with a search for lower electronic states, in x2c-TZVPPall (quadruple zeta from K on) with added diffuse functions, and with no counterpoise correction. Open shells are unrestricted, and so is a singlet where that lowers it. Each species has the spin that is lowest in ωB97M-V, which is the main method. ωB97M(2) is a double hybrid. Its second-order term can fail badly for a partly filled d shell, above all in the first row.", "CCSD(T)": "On restricted Hartree–Fock orbitals, in x2c-TZVPPall, plus MP2's change on going to x2c-QZVPPall with added diffuse functions. Hf to Hg instead have cc-pwCVTZ-PP and cc-pwCVQZ-PP, with core potentials. The valence is correlated, with any shells just under it, and the rest is frozen. It isn't extrapolated to a complete basis.", "thermal_terms": "An ideal gas at 1 bar, of rigid rotors with PBE0-D3(BJ)'s unscaled harmonic vibrations. The entropy of modes under about 100 cm⁻¹ is damped by Grimme's formula. Only one conformer counts, so entropies and free energies of floppy molecules are rough. All the methods share these terms, and the spin–orbit shift.", "charges_and_bond_orders": "Intrinsic charges and spin populations come from the DFT code's own form of intrinsic atomic orbitals, and bond orders are Wiberg–Mayer indices in similar orbitals.", "spin_orbit_coupling": "Only degenerate radicals' first-order lowering is counted, from their PBE0 orbitals, or for a free atom from the DFT code's built-in PBE atom."}, "check_against_measurements": "This reaction counts as unchecked, as the check had too few cases like it. On 30 measured transition metals' bond enthalpies (nearly all to F, Cl or methyl, and none of them to Zr or Hf), ωB97M-V is off by a mean of 18 kJ/mol (4.8%), and passes the marks that were set beforehand.", "check_of_the_search": "Of 139 random reactions that were searched again, with 2.5 times the effort and other random starts, 0 of 263 species and 2 of 32 saddles came out over 4 kJ/mol lower. The largest fall in a barrier was 41 kJ/mol (13%). The reaction enthalpies moved by a mean of 0.1 kJ/mol (0.04%). That leaves out 1 whose repeat hadn't ended.", "doubts": ["HfH has a degenerate ground state, whose spin–orbit lowering (about 17 kJ/mol to first order) is treated only roughly, and may be missed in part or wholly. Every method shares that error.", "Hf has a degenerate ground state, whose spin–orbit lowering (about 37 kJ/mol to first order) is treated only roughly, and may be missed in part or wholly. Every method shares that error."], "products_less_reactants": {"enthalpy_at_298_K_kJ_per_mol": {"ωB97M-V": 243.5, "PBE0-D3(BJ)": 237.2, "r²SCAN-D4": 250.5, "ωB97M(2)": 242.1, "CCSD(T)": 246.9}, "agreement": "The 5 values agree on its sign. They span 13 kJ/mol, or 5% of ωB97M-V's.", "its_parts_kJ_per_mol": {"ωB97M-V electronic energy": 269.8, "spin–orbit shift": -20.0, "PBE0-D3(BJ) zero-point energy": -10.1, "heating to 298 K": 3.7}, "PBE0-D3(BJ)_entropy_at_298_K_J_per_mol_K": 83, "ωB97M-V_Gibbs_energy_at_1_bar_kJ_per_mol": {"298 K": 219, "500 K": 201, "700 K": 183}, "D3(BJ)_dispersion's_part_of_PBE0's_value_kJ_per_mol": 1.2}, "the_broken_bond_in_PBE0-D3(BJ)": {"ligand": "H", "distances_Å": {"Hf–H": 1.816}, "bond_order": 0.9, "relaxed_force_constant_N_per_m": 167, "ligand's_intrinsic_charge_e": -0.33, "ligand's_Bader_charge_e": -0.56, "electronic_energy_to_part_the_unrelaxed_fragments_kJ_per_mol": 262, "their_relaxation_afterwards_kJ_per_mol": {"the rest": 0, "the ligand": 0}}, "ceilings_on_the_rate": {"method": "A rough ceiling, as no path was searched: the equilibrium constant, times the rate at which the two products would rejoin if every collision of hard spheres 5 Å across did so, and at most kT/h. A barrier to rejoining, a change of spin or the need to line up makes the real rate lower, perhaps by powers of ten. It's the forward rate alone, in the high-pressure limit, so a small molecule at a reactor's pressure can be far slower, and a surface far faster. The rates aren't checked against measurements, and an error of 10 kJ/mol changes one 8-fold at 300 °C. The methods share their entropies, whose error can be tenfold too, and isn't in the spread.", "200 °C": {"log10_of_the_rate_per_s": {"ωB97M-V": -11.9, "PBE0-D3(BJ)": -11.2, "r²SCAN-D4": -12.7, "ωB97M(2)": -11.7, "CCSD(T)": -12.3}, "spread_across_methods_in_powers_of_ten": 1.5, "in_ωB97M-V": {"set_by": "the products' parting", "ΔH_kJ_per_mol": 246, "log10_of_the_prefactor_of_exp(−ΔH/RT)_per_s": 15.2}}, "300 °C": {"log10_of_the_rate_per_s": {"ωB97M-V": -7.2, "PBE0-D3(BJ)": -6.6, "r²SCAN-D4": -7.8, "ωB97M(2)": -7.1, "CCSD(T)": -7.5}, "spread_across_methods_in_powers_of_ten": 1.2, "in_ωB97M-V": {"set_by": "the products' parting", "ΔH_kJ_per_mol": 247, "log10_of_the_prefactor_of_exp(−ΔH/RT)_per_s": 15.3}}, "400 °C": {"log10_of_the_rate_per_s": {"ωB97M-V": -3.9, "PBE0-D3(BJ)": -3.4, "r²SCAN-D4": -4.4, "ωB97M(2)": -3.8, "CCSD(T)": -4.2}, "spread_across_methods_in_powers_of_ten": 1.0, "in_ωB97M-V": {"set_by": "the products' parting", "ΔH_kJ_per_mol": 248, "log10_of_the_prefactor_of_exp(−ΔH/RT)_per_s": 15.3}}}, "species": [{"species": "HfH", "name": "hafnium monohydride", "formula": "HHf", "spin": "doublet", "⟨S²⟩_in_ωB97M-V": 0.77, "spins_tried": ["doublet", "quartet"], "starts_relaxed": {"by the learned potential": 18, "by DFT, until clearly higher": 2}, "in_PBE0-D3(BJ)": {"bonds_to_the_centre": [{"ligand": "H", "count": 1, "distances_Å": {"Hf–H": 1.816}, "bond_order": 0.9, "relaxed_force_constant_N_per_m": 167, "ligand's_intrinsic_charge_e": -0.33}], "centre's_charge_e": {"intrinsic": 0.33, "Bader": 0.56}, "centre's_intrinsic_spin_population": 1.03, "dipole_moment_D": 1.41, "highest_filled_level_eV": -4.67, "orbital_gap_eV": 2.86, "zero_point_energy_kJ_per_mol": 10.1, "entropy_at_298_K_J_per_mol_K": 218, "strongest_harmonic_infrared_bands_[cm⁻¹,km/mol]": [[1684, 167]], "atoms_Å": "Hf 0.000 0.000 0.000; H -0.009 0.649 1.696"}}, {"species": "Hf", "name": "hafnium atom", "formula": "Hf", "spin": "triplet", "⟨S²⟩_in_ωB97M-V": 2.003, "spins_tried": ["singlet", "triplet", "quintet"], "electronic_energies_of_other_low_spins_over_this_one_kJ_per_mol": {"broken-symmetry singlet (a mixture of spins, with ⟨S²⟩ = 1.00 in ωB97M-V)": {"ωB97M-V": 28.6, "PBE0-D3(BJ)": 30.5, "r²SCAN-D4": 19.1, "ωB97M(2)": 29.6}}, "in_PBE0-D3(BJ)": {"centre's_intrinsic_spin_population": 2.0, "dipole_moment_D": 0.0, "highest_filled_level_eV": -4.44, "orbital_gap_eV": 2.96, "zero_point_energy_kJ_per_mol": 0.0, "entropy_at_298_K_J_per_mol_K": 187, "atoms_Å": "Hf 0.000 0.000 0.000"}}, {"species": "H", "name": "hydrogen atom", "formula": "H", "smiles": "[H]", "spin": "doublet", "⟨S²⟩_in_ωB97M-V": 0.75}], "run_times": ["search over shapes, conformers and spins, with the learned potential OrbMol-v2 (2 atoms): 9 s on 4 vCPUs (AMD EPYC).", "PBE0-D3(BJ) relaxations and vibrations, in the DFT code, 3 runs (1 to 2 atoms): 4 to 265 s each on 4 vCPUs (AMD EPYC, Intel Xeon).", "single points in four functionals, with PBE0's charges and bond orders, in the DFT code, 4 runs (1 to 2 atoms): 7 to 188 s each on 4 vCPUs (AMD EPYC, Intel Xeon).", "PBE0 single points without and with spin–orbit coupling, in the DFT code, 3 runs (1 to 2 atoms): 3 to 22 s each on 4 vCPUs (AMD EPYC).", "CCSD(T) in a triple-zeta basis, and MP2 in a quadruple-zeta one, in the DFT code, 3 runs (1 to 2 atoms): 2 to 39 s each on 4 vCPUs (AMD EPYC).", "PBE0-D3(BJ) single points of the two unrelaxed fragments, in the DFT code (1 atoms): 20 s on 4 vCPUs (AMD EPYC)."]}